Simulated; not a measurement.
{"formula": "ZrPd", "space_group": "Cmcm", "property": "relaxed structure and formation energy", "method": {"name": "r²SCAN", "program": "dft", "known_error": "On alloys and other crystals with few anions or none in our tests, it missed measured formation enthalpies by 0.05 eV per atom and volumes by 1.5% on average."}, "notes": ["A learned potential took the relaxation's first steps, and DFT finished it. No distortion of lower symmetry was looked for, except any that an order of spins or orbitals brings, so the crystal may be unstable against one.", "The hull is built from a list of measured and predicted phases of these elements, in the same method. Most of those were relaxed by a learned potential and then loosely by DFT, which in a few left the potential's cell as it was.", "In our tests the cohesive energies of 22 transition metals missed by 0.4 eV per atom on average, and a compound carries its elements' errors in proportion.", "The states at the Fermi level are averaged over about 0.1 eV."], "structure": {"cell": {"a": 3.369, "b": 10.413, "c": 4.338}, "sites": [["Zr", "4c", 0, 0.1408, 0.25], ["Pd", "4c", 0, 0.4109, 0.25]], "relaxed_in": "r²SCAN", "before_relaxation": {"source": "a calculated one from the Materials Project", "space_group": "Cmcm", "cell": {"a": 3.377, "b": 10.417, "c": 4.333}, "sites": [["Zr", "4c", 0, 0.1408, 0.25], ["Pd", "4c", 0, 0.4108, 0.25]]}}, "values": {"formation_energy_eV_per_atom": -0.68, "energy_above_hull_meV_per_atom": 0, "cohesive_energy_eV_per_atom": 5.58, "band_gap_eV": 0.0, "states_at_fermi_level_per_eV_per_atom": 0.51, "unenhanced_sommerfeld_coefficient_mJ_per_K2_per_mol_of_atoms": 1.2, "density_g_per_cm3": 8.63, "volume_Å3_per_atom": 19.02, "magnetic_order": "none", "dimensions_of_bonding": 3, "is_polar": false, "nearest_neighbours_Å": {"Zr–Pd": 2.8}, "neighbours": {"Zr": "7 Pd (4 at 2.80, 1 at 2.81 and 2 at 2.93 Å) and 8 Zr (2 at 3.37, 4 at 3.57 and 2 at 3.65 Å)", "Pd": "7 Zr (4 at 2.80, 1 at 2.81 and 2 at 2.93 Å) and 2 Pd at 2.85 Å"}, "lowest_mixture_of_other_formulas": [{"formula": "Zr7Pd10", "space_group": "Cmce", "share_of_atoms": 0.654, "formation_energy_eV_per_atom": -0.75, "structure_is_by_analogy": true}, {"formula": "Zr2Pd", "space_group": "I4/mmm", "share_of_atoms": 0.346, "formation_energy_eV_per_atom": -0.49, "structure_is_from": "the Materials Project"}], "energy_above_that_mixture_meV_per_atom": -20}, "measured": ["Measured on ZrPd (Cm): formation enthalpy -122.6 kJ/mol (high-temperature mixing calorimetry at 1400 K)."], "notes_on_the_results": {"notes": ["The formation energy is relative to ω-Zr (lower in r²SCAN than its usual form) and fcc Pd (ferromagnetic in r²SCAN, unlike the real metal; the moments lower it by about 10 meV per atom).", "Another structure of this formula, one from Alexandria in space group Pnma, lies 14 meV per atom above the crystal.", "The relaxed crystal is itself among the listed phases, one from the Materials Project, and the Materials Project or the COD lists a sample in its space group.", "No lower state came from starting with parallel or opposed spins."]}, "run_times": {"relaxation_and_ground_state": ["r²SCAN single point, 11 runs: from 3 s (4 atoms, 432 k-points, light settings) to 55 s (8 atoms, 240 k-points, spin-polarised, light settings) on 4 vCPUs, summing to 3.4 min.", "r²SCAN relaxation (4 atoms, 480 k-points, 7 steps): 21 s on 4 vCPUs (AMD EPYC).", "r²SCAN relaxation (4 atoms, 3,000 k-points, 7 steps): 30 s on 16 vCPUs (AMD EPYC).", "r²SCAN single point with band energies (4 atoms, 576 k-points, bands at 462 k-points): 22 s on 4 vCPUs (Intel Xeon).", "Together these used 24 vCPU-minutes."]}}